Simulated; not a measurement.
{"formula": "LiEuCo4P4", "space_group": "P4/mmm", "property": "relaxed structure and formation energy", "method": {"name": "r²SCAN", "program": "dft", "known_error": "On compounds other than oxides and halides in our tests, it missed measured formation enthalpies by 0.06 eV per atom and volumes by 1.6% on average. Its competing phases and elements may have used any of our builds. Put on one zero, their energies agreed within 0.13 meV per atom in nine of ten, but about one magnetic run in fifty ended in another state."}, "notes": ["A learned potential took the relaxation's first steps, and DFT finished it. No distortion of lower symmetry was looked for, except any that an order of spins or orbitals brings, so the crystal may be unstable against one.", "The hull is built from a list of measured and predicted phases of these elements, in the same method. Most of those were relaxed by a learned potential and then loosely by DFT, which in a few left the potential's cell as it was.", "In our tests the cohesive energies of 22 transition metals missed by 0.4 eV per atom on average, and a compound carries its elements' errors in proportion.", "The states at the Fermi level are averaged over about 0.1 eV.", "A label such as P1 counts that element's sites, in the structure's order.", "Our list of phases has no other structure of this formula, so none was compared.", "r²SCAN can give a metal moments that are too large, or that the real one lacks, and can choose the wrong order."], "structure": {"cell": {"a": 3.699, "c": 10.13}, "sites": [["Li", "1a", 0, 0, 0], ["Eu", "1d", 0.5, 0.5, 0.5], ["Co", "4i", 0, 0.5, 0.2239], ["P", "2g", 0, 0, 0.3399], ["P", "2h", 0.5, 0.5, 0.1107]], "relaxed_in": "r²SCAN", "before_relaxation": {"source": "a guess, made by putting other elements into another crystal's structure, and relaxing or resizing it with learned potentials", "space_group": "P4/mmm", "cell": {"a": 3.699, "c": 10.145}, "sites": [["Li", "1a", 0, 0, 0], ["Eu", "1d", 0.5, 0.5, 0.5], ["Co", "4i", 0, 0.5, 0.2237], ["P", "2g", 0, 0, 0.3396], ["P", "2h", 0.5, 0.5, 0.1102]]}}, "values": {"formation_energy_eV_per_atom": -0.757, "energy_above_hull_meV_per_atom": 8, "cohesive_energy_eV_per_atom": 4.38, "band_gap_eV": 0.0, "states_at_fermi_level_per_eV_per_atom": 0.59, "unenhanced_sommerfeld_coefficient_mJ_per_K2_per_mol_of_atoms": 1.4, "density_g_per_cm3": 6.21, "volume_Å3_per_atom": 13.86, "magnetic_order": "ferromagnetic", "kind_of_order_is_decided_in_this_method": true, "net_moment_μB_per_formula_unit": 8.23, "dimensions_of_bonding": 3, "is_polar": false, "nearest_neighbours_Å": {"Co–P": 2.18, "Li–P": 2.85, "Eu–P": 3.08}, "neighbours": {"Li": "8 P at 2.85 Å", "Eu": "8 P at 3.08 Å, 8 Co at 3.35 Å and 4 Eu at 3.70 Å [EuP₈ cube; 2 more P at 3.94 Å]", "Co": "4 P (2 at 2.18 and 2 at 2.19 Å), 4 Co at 2.62 Å, 2 Li at 2.93 Å and 2 Eu at 3.35 Å [CoP₄ tetrahedron, angles 106 to 116°]", "P1": "4 Co at 2.19 Å and 4 Eu at 3.08 Å", "P2": "4 Co at 2.18 Å, 1 P at 2.24 Å and 4 Li at 2.85 Å"}, "shortest_distances_of_other_pairs_Å": {"Li–Li": 3.7}, "lowest_mixture_of_other_formulas": [{"formula": "EuCo2P2", "space_group": "I4/mmm", "share_of_atoms": 0.5, "formation_energy_eV_per_atom": -0.911, "structure_is_from": "the Materials Project"}, {"formula": "LiCo2P2", "space_group": "I4/mmm", "share_of_atoms": 0.5, "formation_energy_eV_per_atom": -0.619, "structure_is_by_analogy": true}], "energy_above_that_mixture_meV_per_atom": 8}, "notes_on_the_results": {"notes": ["Through its 8 P, Li shares faces with 4 Li, edges with 4 Li and 8 Co, and corners with 16 Co. Through its 8 P, Eu shares faces with 4 Eu, edges with 4 Eu and 8 Co, and corners with 16 Co. Through its 4 P, Co shares edges with 2 Li, 2 Eu and 4 Co, and corners with 4 Li, 4 Eu and 4 Co (Co–P–Co 115 to 116°).", "The formation energy is relative to bcc Li, distorted bcc Eu (antiferromagnetic in r²SCAN), ferromagnetic fcc Co (lower in r²SCAN than its usual form) and black P (measured enthalpies usually start from red P or else from white P, which lies higher).", "The relaxed crystal is itself among the listed phases, one built by analogy with a form of LaPrCo₄P₄.", "r²SCAN puts Eu's filled 4f levels too high, which narrows the gap of a compound of divalent Eu or closes it, and its volume can be 5% too small. r²SCAN puts the magnetic metals Cr, Fe and Co too low in energy beside many of their compounds, so one that has been made can seem unstable, most of all where that element is among its competing phases. In our tests, the formation energies of CoSb, Co₂P, Zr₂Co, HfCo₂, FeGe, FeSi and Cr₃Si lay about 0.1 to 0.2 eV per atom above measured ones, but those of Pt's alloys with Cr or Fe (CrPt₃, FePt, FePt₃ and Fe₃Pt) lay about as far below."]}, "run_times": {"relaxation_and_ground_state": ["The learned potential PET-OMat, first guess at the structure, which DFT may not use (10 atoms): 14 s on 4 vCPUs (AMD EPYC).", "r²SCAN single point, 11 runs (10 atoms, spin-polarised): from 12 s (72 k-points) to 56 s (324 k-points, light settings) on 4 vCPUs (Intel Xeon), summing to 6.2 min.", "r²SCAN single point, 15 runs (spin-polarised): from 11 s (20 atoms, 162 k-points, light settings) to 2.4 min (40 atoms, 256 k-points) on 16 vCPUs, summing to 8.5 min.", "r²SCAN relaxation, 5 runs (spin-polarised): from 8 s (10 atoms, 294 k-points, 5 steps) to 2.6 min (40 atoms, 72 k-points, 6 steps) on 16 vCPUs, summing to 4.4 min.", "r²SCAN single point with band energies (10 atoms, 1,024 k-points, bands at 164 k-points, spin-polarised): 39 s on 16 vCPUs (Intel Xeon).", "Together these used 4.0 vCPU-hours."]}}